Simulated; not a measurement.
{"formula": "C12H12N2S2", "space_group": "P2_1", "property": "relaxed structure and formation energy", "method": {"name": "r²SCAN+rVV10", "program": "dft", "known_error": "On molecular and organic crystals with hydrogen in our tests, none with a Hubbard U, it put 14 formation energies 0.1 eV per atom below their measured enthalpies, and made volumes 5% too small, on average. Its competing phases and elements may have used any of our builds. Put on one zero, their energies agreed within 0.13 meV per atom in nine of ten, but about one magnetic run in fifty ended in another state."}, "notes": ["The hull is built from a list of measured and predicted phases of these elements, in the same method. Most of those were relaxed by a learned potential and then loosely by DFT, which in a few left the potential's cell as it was.", "The formation energy leaves out zero-point energy, which matters with so much hydrogen.", "The cohesive energy is relative to free atoms, and not to free molecules.", "An organic compound can lie far above the hull and still keep, since its bonds change only over high barriers.", "The groups are judged by their atoms' distances, and leave out bonds to metals.", "A label such as C1 counts that element's sites, in the structure's order.", "The formation energy is relative to graphite, H₂ molecules, N₂ molecules and orthorhombic S₈.", "Our list of phases has no other structure of this formula, so none was compared.", "In a crystal of molecules, the gap in r²SCAN+rVV10 was typically 35 to 45% narrower than by G₀W₀ in our tests."], "values": {"formation_energy_eV_per_atom": 0.044, "energy_above_hull_meV_per_atom": 241, "cohesive_energy_eV_per_atom": 4.82, "band_gap_eV": 2.96, "gap_is_direct": false, "least_direct_gap_eV": 3.04, "density_g_per_cm3": 1.44, "volume_Å3_per_atom": 10.25, "magnetic_order": "none", "covalent_groups_of_non_metals_per_formula_unit": {"C12H12N2S2": 1}, "dimensions_of_bonding": 0, "is_polar": true, "nearest_neighbours_Å": {"C–H": 1.08, "C–N": 1.28, "C–C": 1.37, "C–S": 1.71}, "neighbours": {"C1 and C3": "2 C at 1.38 to 1.44 Å (127 to 128° apart) and 1 S at 1.73 Å", "C2 and C4": "1 H at 1.10 Å, 1 N at 1.28 Å and 1 C at 1.44 Å (N–C–C 122 to 123°)", "C5 and C7": "1 H at 1.08 Å, 1 C at 1.37 Å and 1 S at 1.71 Å (C–C–S 112°)", "C6, C8, C9 and C10": "1 H at 1.08 Å and 2 C at 1.37 to 1.41 Å (C–C–C 112 to 113°)", "C11 and C12": "2 H at 1.10 Å (107° apart), 1 N at 1.44 Å and 1 C at 1.53 Å (N–C–C 109 to 111°)", "H1, H2, H3, H4, H5, H6, H7, H8, H9, H10, H11 and H12": "1 C at 1.08 to 1.10 Å", "N1 and N2": "2 C (1 at 1.28 and 1 at 1.44 Å) (118° apart)", "S1 and S2": "2 C at 1.71 to 1.73 Å (92° apart)"}, "lowest_mixture_of_other_formulas": [{"formula": "C", "share_of_atoms": 0.393}, {"formula": "(NH4)2S", "space_group": "Fm-3m", "share_of_atoms": 0.295, "formation_energy_eV_per_atom": -0.377, "structure_is_from": "OQMD"}, {"formula": "CH4", "space_group": "I-43m", "share_of_atoms": 0.179, "formation_energy_eV_per_atom": -0.258, "structure_is_from": "the Materials Project"}, {"formula": "(NH4)2S5", "space_group": "P2_1/c", "share_of_atoms": 0.134, "formation_energy_eV_per_atom": -0.3, "structure_is_from": "the Materials Project"}], "energy_above_that_mixture_meV_per_atom": 241}, "structure": {"cell": {"a": 6.418, "b": 7.087, "c": 12.826, "beta": 100.44}, "sites": [["C", "2a", 0.0017, 0, 0.4037], ["C", "2a", 0.0474, 0.5801, 0.2321], ["C", "2a", 0.0892, 0.0229, 0.8644], ["C", "2a", 0.1462, 0.9666, 0.5018], ["C", "2a", 0.1634, 0.5754, 0.7807], ["C", "2a", 0.2155, 0.4777, 0.6154], ["C", "2a", 0.2398, 0.8726, 0.035], ["C", "2a", 0.3068, 0.0377, 0.889], ["C", "2a", 0.3096, 0.5213, 0.7209], ["C", "2a", 0.3926, 0.9519, 0.9867], ["C", "2a", 0.3718, 0.6079, 0.3476], ["C", "2a", 0.4757, 0.9469, 0.6125], ["H", "2a", -0.0329, 0.6407, 0.2933], ["H", "2a", 0.0732, 0.9104, 0.5668], ["H", "2a", 0.1909, 0.6187, 0.8628], ["H", "2a", 0.2605, 0.7951, 0.1088], ["H", "2a", 0.3036, 0.4336, 0.5552], ["H", "2a", 0.2743, 0.6431, 0.407], ["H", "2a", 0.4012, 0.1038, 0.8373], ["H", "2a", 0.3826, 0.9098, 0.6736], ["H", "2a", 0.4314, 0.3213, 0.4], ["H", "2a", 0.4781, 0.517, 0.7514], ["H", "2a", 0.4659, 0.7335, 0.3377], ["H", "2a", 0.4399, 0.4451, 0.981], ["N", "2a", 0.2478, 0.5579, 0.2461], ["N", "2a", 0.345, 0.9956, 0.5123], ["S", "2a", 0.0091, 0.4012, 0.0381], ["S", "2a", 0.0889, 0.0751, 0.2907]], "relaxed_in": "r²SCAN+rVV10", "before_relaxation": {"source": "a measured one from the Crystallography Open Database", "space_group": "P2_1", "cell": {"a": 6.482, "b": 7.418, "c": 13.143, "beta": 101.42}, "sites": [["C", "2a", 0.0056, 0, 0.4024], ["C", "2a", 0.0653, 0.5755, 0.2301], ["C", "2a", 0.0773, 0.0206, 0.8644], ["C", "2a", 0.1512, 0.964, 0.4996], ["C", "2a", 0.1594, 0.5782, 0.7755], ["C", "2a", 0.2071, 0.4785, 0.618], ["C", "2a", 0.2317, 0.885, 0.0316], ["C", "2a", 0.2899, 0.041, 0.8889], ["C", "2a", 0.3001, 0.5245, 0.7209], ["C", "2a", 0.3748, 0.9604, 0.9864], ["C", "2a", 0.3863, 0.6035, 0.3454], ["C", "2a", 0.4766, 0.9459, 0.6113], ["H", "2a", 0.0087, 0.6297, 0.2823], ["H", "2a", 0.0983, 0.9177, 0.555], ["H", "2a", 0.1935, 0.6126, 0.8448], ["H", "2a", 0.2623, 0.8272, 0.0956], ["H", "2a", 0.2828, 0.4379, 0.5693], ["H", "2a", 0.2951, 0.6362, 0.3927], ["H", "2a", 0.3693, 0.1, 0.8474], ["H", "2a", 0.388, 0.9119, 0.6596], ["H", "2a", 0.4354, 0.3435, 0.3973], ["H", "2a", 0.4439, 0.5179, 0.7476], ["H", "2a", 0.4736, 0.7068, 0.3375], ["H", "2a", 0.4823, 0.4608, 0.9844], ["N", "2a", 0.26, 0.5536, 0.2449], ["N", "2a", 0.3457, 0.993, 0.5119], ["S", "2a", 0.0144, 0.4059, 0.0409], ["S", "2a", 0.0897, 0.077, 0.2958]]}}, "measured": ["Measured at 298 K: a = 6.482 Å, b = 7.418 Å, c = 13.143 Å and β = 101.42° (Acta Crystallographica E, 2007; COD 2216372). The relaxed volume is 7.4% smaller. In the measured cell, the relaxed fractional coordinates put every atom but H within 0.14 Å of its measured place, and every H within 0.35 Å. A measured place of H is often rough, above all where it was found with X-rays, which hardly see H and put it too near the atom that it is bonded to."], "notes_on_the_results": {"notes": ["DFT reaches this structure both by itself and after a learned potential has taken the relaxation's first steps. No distortion of lower symmetry was looked for, except any that an order of spins or orbitals brings, so the crystal may be unstable against one.", "Its volume ends 7% smaller than in the measured structure from which it began. The calculation leaves out thermal and zero-point expansion.", "The strongest bonds, judged by their lengths, form separate C₁₂H₁₂N₂S₂ groups, and the shortest contact between those is H–H at 2.31 Å. Between atoms other than H it is C–C at 3.41 Å.", "No moments survive from a start with parallel spins.", "The band gap is indirect, from the zone-boundary point k = (0.5, 0, 0) to the zone-boundary point k = (0, 0, 0.5). The least direct gap lies at the zone-boundary point k = (0.5, 0, 0). Here k is in the reciprocal axes of the conventional cell."]}, "run_times": {"relaxation_and_ground_state": ["The learned potential PET-MAD, first guess at the structure, which DFT may not use (56 atoms): 41 s on 4 vCPUs (AMD EPYC).", "r²SCAN+rVV10 single point, 2 runs (56 atoms, 16 k-points, spin-polarised): 11 to 15 s each on 16 vCPUs (AMD EPYC).", "r²SCAN+rVV10 relaxation, 4 runs (56 atoms): from 14 s (24 k-points, 2 steps) to 40 s (16 k-points, 14 steps) on 16 vCPUs (AMD EPYC), summing to 1.7 min.", "r²SCAN+rVV10 single point with band energies, 2 runs (56 atoms, 24 k-points): 18 s (bands at 23 k-points) and 31 s (bands at 56 k-points) on 16 vCPUs (AMD EPYC).", "Together these used 50 vCPU-minutes."]}}